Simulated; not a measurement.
{"formula": "C26H18Mn4N20O10", "space_group": "P-1", "property": "Bader charges", "method": {"name": "r²SCAN+rVV10, with Bader's analysis of the density", "program": "our DFT code", "known_error": "In our tests on over 100 crystals, our DFT code's and VASP's mean charges of an element differed by 0.01 e in the median, and by about 0.3 e at most, in perchlorates, where our DFT code's match a calculation with all the electrons."}, "notes": ["Sites are numbered by element in the order of the structure's list, and are given only where an element's atoms differ by 0.05 e or more.", "A Bader charge is not an oxidation state: in a salt it's usually smaller, and in an alloy it also counts how the atoms share the space.", "Our own script averages the atoms' charges, and gives any maximum of the density on a bond between two like atoms of a non-metal or metalloid to those atoms.", "Electrons between the atoms, as in an electride, count as an atom's unless the density has a maximum there.", "The remaining notes are on the crystal's structure and ground state.", "r²SCAN makes azides too stable beside N₂. So an azide can seem stable though the real one would release energy by giving off N₂.", "Without a U, r²SCAN+rVV10 can turn an insulating salt or complex with moments into a metal.", "r²SCAN+rVV10 can give a metal moments that are too large, or that the real one lacks, and can choose the wrong order."], "caution": "The crystal's structure or ground state is in some doubt; see the notes after the results.", "structure": {"cell": {"a": 8.005, "b": 10.018, "c": 10.733, "alpha": 102.69, "beta": 97.82, "gamma": 104.32}, "sites": [["Mn", "1a", 0, 0, 0], ["Mn", "1e", 0.5, 0.5, 0], ["Mn", "2i", 0.1559, 0.6728, 0.8654], ["C", "2i", 0.0328, 0.8218, 0.421], ["C", "2i", 0.0643, 0.9601, 0.5021], ["C", "2i", 0.1171, 0.2134, 0.2719], ["C", "2i", 0.1563, 0.7488, 0.4279], ["C", "2i", 0.2285, 0.0183, 0.5879], ["C", "2i", 0.2655, 0.3731, 0.4953], ["C", "2i", 0.2701, 0.2723, 0.3849], ["C", "2i", 0.35, 0.944, 0.5888], ["C", "2i", 0.3849, 0.5144, 0.7269], ["C", "2i", 0.4002, 0.4146, 0.6053], ["C", "2i", 0.4138, 0.2182, 0.3816], ["C", "2i", 0.4527, 0.7411, 0.5085], ["C", "2i", 0.4589, 0.6436, 0.3958], ["O", "2i", -0.0129, 0.2619, 0.2764], ["O", "2i", 0.1293, 0.1131, 0.1819], ["O", "2i", 0.2406, 0.5444, 0.7234], ["O", "2i", 0.3914, 0.8489, 0.8722], ["O", "2i", 0.4879, 0.4411, 0.1764], ["N", "2i", 0.0894, 0.4974, 0.1525], ["N", "2i", 0.0947, 0.8229, 0.0295], ["N", "2i", 0.1794, 0.5375, 0.0841], ["N", "2i", 0.1987, 0.8461, 0.1294], ["N", "2i", 0.2615, 0.083, 0.9421], ["N", "2i", 0.2737, 0.5819, 0.0171], ["N", "2i", 0.2904, 0.1905, 0.9096], ["N", "2i", 0.2991, 0.8647, 0.2234], ["N", "2i", 0.3152, 0.8097, 0.5099], ["N", "2i", 0.3175, 0.296, 0.8769], ["H", "2i", 0.0879, 0.2324, 0.6503], ["H", "2i", 0.1321, 0.6417, 0.3674], ["H", "2i", 0.1548, 0.4167, 0.4974], ["H", "2i", 0.267, 0.1248, 0.6529], ["H", "2i", 0.3597, 0.6144, 0.3078], ["H", "2i", 0.361, 0.9393, 0.8946], ["H", "2i", 0.4175, 0.1448, 0.2926], ["H", "2i", 0.4794, 0.9909, 0.6499], ["H", "2i", 0.5083, 0.8644, 0.923]], "relaxed_in": "r²SCAN+rVV10", "starting_structure": "a measured one from the Crystallography Open Database"}, "values": {"mean_charges_e": {"Mn": 1.61, "C": 0.36, "O": -1.27, "N": -0.37, "H": 0.24}, "charges_of_unlike_sites_e": {"Mn1": 1.65, "Mn2": 1.59, "Mn3": 1.59, "C1": 0.04, "C2": 0.02, "C3": 1.74, "C4": 0.46, "C5": 0.03, "C6": -0.03, "C7": 0.0, "C8": 0.41, "C9": 1.74, "C10": 0.0, "C11": 0.0, "C12": 0.29, "C13": -0.01, "N1": -0.22, "N2": -0.45, "N3": -0.19, "N4": -0.21, "N5": -0.35, "N6": -0.39, "N7": -0.21, "N8": -0.09, "N9": -1.35, "N10": -0.24, "H1": 0.11, "H2": 0.16, "H3": 0.11, "H4": 0.11, "H5": 0.12, "H6": 0.62, "H7": 0.13, "H8": 0.18, "H9": 0.61}, "mean_basin_volumes_Å3": {"Mn": 9.7, "C": 9.1, "O": 16.6, "N": 13.6, "H": 4.4}}, "ground_state": {"method": "r²SCAN+rVV10", "program": "our DFT code", "energy_above_hull_meV_per_atom": 299, "magnetic_order": "ferrimagnetic", "kind_of_order_is_decided_in_this_method": false}, "notes_on_the_results": {"notes": ["The remaining notes are on the crystal's structure and ground state.", "The magnetic order is undecided, since the lowest states are too close to rank with confidence.", "The ground state's Fermi level lies about 0.7 eV above a gap of about 0.7 eV, with 8 electrons between them for every 78 atoms, and about 0.3 eV below a gap of about 1.1 eV, with 2 holes between them for every 78 atoms."]}, "run_times": {"this_property": ["Our DFT code, r²SCAN+rVV10 single point with Bader charges (78 atoms, 120 k-points, spin-polarised): 20 min on 16 vCPUs (AMD EPYC)."]}}